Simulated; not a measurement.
{"guest": "O", "face": "Cu(111)", "about": "O on the face and between the atoms under it. That bears on whether it gathers at the face of a growing film of Cu, or is buried in it.", "coverage": "1 O atom in the cell, or 2.0 on each nm²", "method": "Plane-wave PAW DFT in VASP 6.6.1, with its usual datasets at 450 eV. rev-vdW-DF2 made the structures, from the proposals of the learned potential PET-MAD. RPBE, BEEF-vdW and r²SCAN+rVV10 are single points on those, with all lengths scaled to each one's own lattice. The face is an ideal one, in a small cell with no other defect, and energies are electronic unless they say otherwise. The slab is Cu54, 10.4 Å thick with its lowest 18 atoms held, in a cell of 0.51 nm² by 23.9 Å. Its k-mesh is 3×3 for structures and 7×7 for energies, which are extrapolated from a Gaussian smearing of 0.2 eV, and have a dipole correction. The slab's runs have no spin, and each state was tested for a magnet from one start in rev-vdW-DF2. Against rev-vdW-DF2's, lengths are +2.0% in RPBE, +1.6% in BEEF-vdW, -1.0% in r²SCAN+rVV10. A depth is measured from the surface that a ball of radius 4 Å traces as it rolls over the film's nuclei. An atom is on the face where that is negative, shallow down to 2.15 Å, and deep from there to 4.3 Å.", "search": "PET-MAD relaxed 68 starts of the atom, on the face and under it, and found 9 minima that leave the other atoms on their sites. DFT relaxed the lowest few of each zone. A zone's state is the lowest that ended there. Any structure in which whole planes of the film had slid was set aside, even if lower, since these values are for the unfaulted film. PET-MAD then tried 12 bands between near minima, and 48 pushes of the atom. A top is the highest saddle that DFT converged on the lowest route that was found between two states, and was followed down on both sides. A route may begin at any site on the face whose depth is less than −0.8 Å, since moves along the face are taken to be easier. A lower state or route may exist, and a hop this near the face needn't have the bulk's barrier.", "known_errors": ["Our check against measurements, mostly quoted ones, had only lone atoms in pure metals, with no halogen and only two on a lattice site. It added the interstitials' zero-point energies. For the deepest H's energy against the enthalpy of solution in the bulk, in 14 cases (H), rev-vdW-DF2 was off by a mean 0.11 eV (24% of their mean size), and by 21% in the changes between them, which met our mark. The first figure is 42% in RPBE, 52% in BEEF-vdW and 23% in r²SCAN+rVV10. For the face's state against the deepest, beside the enthalpy of segregation, in 15 cases (C, S, Si and H), rev-vdW-DF2 was off by a mean 0.29 eV (23% of their mean size), and by 56% in the changes between them, which missed our mark. The first figure is 25% in RPBE, 25% in BEEF-vdW and 30% in r²SCAN+rVV10. Those on a lattice site were off by 0.70 eV (50%) and 0.75 eV (79%), against measurements that we had marked beforehand as weak.", "For the barriers against measured ones, most of which are of diffusion in the bulk and were set beside the inner hop's, in 15 cases (C, H, N and O), rev-vdW-DF2 was off by a mean 0.24 eV (18% of their mean size), and by 34% in the changes between them, which missed our mark. The first figure is 17% in RPBE, 19% in BEEF-vdW and 19% in r²SCAN+rVV10.", "In random samples, the differences between a case's states and tops moved by a mean 0.01 eV (1% of their mean size) and at most 0.10 eV, in 174 cases, with two more k-points each way in rev-vdW-DF2. Lone atoms' formation energies then moved by a mean 0.01 eV (1% of their mean size) and at most 0.14 eV, in 171 cases. The Bader charges' grid wasn't tested.", "Our DFT code, a second code with its own datasets, differed on the energies between states and tops by a mean 0.02 eV (1% of their mean size) and at most 0.14 eV, in 122 cases, and in r²SCAN+rVV10 by a mean 0.02 eV (1% of their mean size) and at most 0.15 eV, in 122 cases. It didn't repeat the formation energies.", "On lattice sites, a larger slab moved those differences in rev-vdW-DF2 by a mean 0.11 eV (13% of their mean size) and at most 0.53 eV, in 18 cases, and the formation energies by a mean 0.09 eV (5% of their mean size) and at most 0.59 eV, in 20 cases.", "Between the atoms, a larger slab moved those differences in rev-vdW-DF2 by a mean 0.08 eV (4% of their mean size) and at most 0.37 eV, in 9 cases, and the formation energies by a mean 0.05 eV (4% of their mean size) and at most 0.20 eV, in 9 cases.", "With three times the starts, on the same potential, 1 of 119 states and 1 of 15 tops were new or over 0.05 eV lower."], "states": {"on the face": {"formation_energy_eV": {"from": "H2O less H2, in the gas", "rev-vdW-DF2": 0.67, "RPBE": 0.98, "BEEF-vdW": 0.79, "r²SCAN+rVV10": 0.6, "range": "0.38 eV, 50% of their mean size", "signs": "agree"}, "in_rev-vdW-DF2": {"depth_Å": -1.4, "height_over_the_clean_face's_outermost_atoms_Å": 1.19, "nearest_neighbours_Å": {"Cu": [1.89, 1.89, 1.89]}, "bader_charge_e": -0.92, "largest_move_of_a_film_atom_Å": 0.13, "strain_energy_of_the_film_without_its_guests_on_the_structures_mesh_eV": 0.13, "wavenumbers_cm-1": "366 372 444", "it_and_its_neighbours_Å": "O 0.00 0.00 1.19; Cu 0.00 -1.55 0.10; Cu 1.34 0.78 0.11; Cu -1.34 0.77 0.10"}}, "shallow": {"formation_energy_eV": {"from": "H2O less H2, in the gas", "rev-vdW-DF2": 2.06, "RPBE": 2.43, "BEEF-vdW": 2.1, "r²SCAN+rVV10": 2.1, "range": "0.37 eV, 17% of their mean size", "signs": "agree"}, "energy_over_that_on_the_face_eV": {"rev-vdW-DF2": 1.39, "RPBE": 1.45, "BEEF-vdW": 1.31, "r²SCAN+rVV10": 1.51, "range": "0.20 eV, 14% of their mean size", "signs": "agree"}, "in_rev-vdW-DF2": {"depth_Å": 0.48, "height_over_the_clean_face's_outermost_atoms_Å": -0.7, "nearest_neighbours_Å": {"Cu": [1.91, 1.91, 1.91, 2.09, 2.09, 2.09]}, "bader_charge_e": -1.07, "largest_move_of_a_film_atom_Å": 0.28, "strain_energy_of_the_film_without_its_guests_on_the_structures_mesh_eV": 0.86, "wavenumbers_cm-1": "281 431 434", "it_and_its_neighbours_Å": "O 0.00 0.00 -0.70; Cu 1.47 0.85 0.16; Cu -1.48 0.85 0.16; Cu 0.00 -1.70 0.16; Cu 1.34 -0.77 -2.11; Cu 0.00 1.54 -2.11; Cu -1.34 -0.77 -2.11"}}, "deep": {"formation_energy_eV": {"from": "H2O less H2, in the gas", "rev-vdW-DF2": 2.35, "RPBE": 2.73, "BEEF-vdW": 2.38, "r²SCAN+rVV10": 2.42, "range": "0.38 eV, 15% of their mean size", "signs": "agree"}, "energy_over_that_on_the_face_eV": {"rev-vdW-DF2": 1.68, "RPBE": 1.75, "BEEF-vdW": 1.59, "r²SCAN+rVV10": 1.82, "range": "0.23 eV, 13% of their mean size", "signs": "agree"}, "in_rev-vdW-DF2": {"depth_Å": 3.06, "height_over_the_clean_face's_outermost_atoms_Å": -3.03, "nearest_neighbours_Å": {"Cu": [1.98, 1.98, 1.98, 1.99, 1.99, 1.99]}, "bader_charge_e": -1.08, "largest_move_of_a_film_atom_Å": 0.24, "strain_energy_of_the_film_without_its_guests_on_the_structures_mesh_eV": 0.79, "wavenumbers_cm-1": "378 382 398", "it_and_its_neighbours_Å": "O 0.00 0.00 -3.03; Cu -1.38 0.80 -1.85; Cu 1.39 0.80 -1.85; Cu 0.00 -1.60 -1.85; Cu 1.38 -0.80 -4.22; Cu 0.00 1.59 -4.22; Cu -1.38 -0.79 -4.22"}}}, "barriers": {"rates": "By transition-state theory for one atom, at kT/h over the highest in free energy of the top and the two states, with no tunnelling or count of equivalent paths. Only that atom vibrates, harmonically and as in rev-vdW-DF2, with modes under 50 cm⁻¹ raised to that. At a top it has the two modes across its own motion.", "°C": [200, 300, 400], "from the face to the shallow state": {"route": "PET-MAD had no route, so DFT searched from the straight line between the buried state and a near site on the face.", "inward": {"barrier_eV": {"rev-vdW-DF2": 1.47, "RPBE": 1.45, "BEEF-vdW": 1.32, "r²SCAN+rVV10": 1.64, "range": "0.32 eV, 22% of their mean size"}, "rev-vdW-DF2_zero_point_change_to_the_top_eV": 0.0, "rev-vdW-DF2_prefactor_at_300_°C_per_s": "5.1e+12", "log10_rate_constant_per_s": {"rev-vdW-DF2": [-2.9, -0.2, 1.8], "RPBE": [-2.5, 0.1, 2.0], "BEEF-vdW": [-1.4, 1.1, 2.8], "r²SCAN+rVV10": [-4.8, -1.7, 0.4], "range": [3.4, 2.8, 2.4]}}, "outward": {"barrier_eV": {"rev-vdW-DF2": 0.07, "RPBE": 0.0, "BEEF-vdW": 0.02, "r²SCAN+rVV10": 0.14, "range": "0.14 eV, of values near zero"}, "rev-vdW-DF2_zero_point_change_to_the_top_eV": 0.0, "rev-vdW-DF2_prefactor_at_300_°C_per_s": "4.6e+12", "log10_rate_constant_per_s": {"rev-vdW-DF2": [11.9, 12.0, 12.1], "RPBE": [12.9, 12.9, 12.8], "BEEF-vdW": [12.5, 12.5, 12.5], "r²SCAN+rVV10": [11.2, 11.4, 11.6], "range": [1.7, 1.5, 1.2]}}, "top_in_rev-vdW-DF2": {"depth_Å": -0.06, "height_over_the_clean_face's_outermost_atoms_Å": -0.16, "nearest_neighbours_Å": {"Cu": [1.82, 1.82, 1.82]}, "bader_charge_e": -1.03, "largest_move_of_a_film_atom_Å": 0.38, "strain_energy_of_the_film_without_its_guests_on_the_structures_mesh_eV": 1.14, "wavenumbers_cm-1": "569 571", "it_and_its_neighbours_Å": "O 0.00 0.00 -0.16; Cu -1.54 0.88 0.20; Cu 1.55 0.88 0.18; Cu 0.01 -1.79 0.17"}, "minima_on_its_two_sides_in_rev-vdW-DF2": {"outer": {"is": "on the face", "depth_Å": -1.4, "eV_against_the_top_on_the_structures_mesh": -1.53}, "inner": {"is": "shallow", "depth_Å": 0.48, "eV_against_the_top_on_the_structures_mesh": -0.09}}}, "from the shallow state to the deep state": {"route": "PET-MAD's route has 2 saddles, of which DFT tried the highest 2. DFT tried the tops of 2 routes.", "inward": {"barrier_eV": {"rev-vdW-DF2": 1.15, "RPBE": 1.05, "BEEF-vdW": 1.04, "r²SCAN+rVV10": 1.32, "range": "0.28 eV, 25% of their mean size"}, "rev-vdW-DF2_zero_point_change_to_the_top_eV": 0.01, "rev-vdW-DF2_prefactor_at_300_°C_per_s": "4.3e+12", "log10_rate_constant_per_s": {"rev-vdW-DF2": [0.3, 2.5, 4.0], "RPBE": [1.4, 3.4, 4.8], "BEEF-vdW": [1.5, 3.4, 4.8], "r²SCAN+rVV10": [-1.4, 1.0, 2.7], "range": [2.9, 2.4, 2.1]}}, "outward": {"barrier_eV": {"rev-vdW-DF2": 0.86, "RPBE": 0.75, "BEEF-vdW": 0.76, "r²SCAN+rVV10": 1.0, "range": "0.25 eV, 30% of their mean size"}, "rev-vdW-DF2_zero_point_change_to_the_top_eV": 0.0, "rev-vdW-DF2_prefactor_at_300_°C_per_s": "4.6e+12", "log10_rate_constant_per_s": {"rev-vdW-DF2": [3.5, 5.1, 6.2], "RPBE": [4.6, 6.0, 7.0], "BEEF-vdW": [4.5, 5.9, 6.9], "r²SCAN+rVV10": [2.0, 3.9, 5.2], "range": [2.6, 2.1, 1.8]}}, "top_in_rev-vdW-DF2": {"depth_Å": 1.7, "height_over_the_clean_face's_outermost_atoms_Å": -1.94, "nearest_neighbours_Å": {"Cu": [1.81, 1.81, 1.81, 2.2]}, "bader_charge_e": -1.01, "largest_move_of_a_film_atom_Å": 0.33, "strain_energy_of_the_film_without_its_guests_on_the_structures_mesh_eV": 1.38, "wavenumbers_cm-1": "609 617", "it_and_its_neighbours_Å": "O 0.00 0.00 -1.94; Cu -1.56 -0.90 -2.07; Cu 1.56 -0.90 -2.07; Cu 0.00 1.80 -2.07; Cu 0.00 0.00 -4.14"}, "minima_on_its_two_sides_in_rev-vdW-DF2": {"outer": {"is": "shallow", "depth_Å": 0.5, "eV_against_the_top_on_the_structures_mesh": -1.09}, "inner": {"is": "deep", "depth_Å": 2.51, "eV_against_the_top_on_the_structures_mesh": -0.36}}}}, "run_times": ["rev-vdW-DF2 single points on a crystal at several volumes in VASP (1 atoms): 406 s on 16 vCPUs (AMD EPYC).", "RPBE single points on a crystal at several volumes in VASP (1 atoms): 24 s on 16 vCPUs (AMD EPYC).", "BEEF-vdW single points on a crystal at several volumes in VASP (1 atoms): 333 s on 16 vCPUs (AMD EPYC).", "r²SCAN+rVV10 single points on a crystal at several volumes in VASP (1 atoms): 81 s on 16 vCPUs (AMD EPYC).", "a search with the learned potential PET-MAD, 6 runs (54 to 55 atoms): 4 to 3,464 s each on 16 vCPUs (AMD EPYC, Intel Xeon).", "rev-vdW-DF2 relaxation of a slab in VASP, with the learned potential PET-MAD choosing the steps, 9 runs (54 to 55 atoms): 486 to 982 s each on 16 vCPUs (AMD EPYC).", "rev-vdW-DF2 single point on a slab in VASP, with Bader's charges by critic2, 7 runs (54 to 55 atoms): 702 to 1,480 s each on 16 vCPUs (AMD EPYC, Intel Xeon).", "RPBE, BEEF-vdW and r²SCAN+rVV10 single points on a slab in VASP, 6 runs (54 to 55 atoms): 3,444 to 7,159 s each on 16 vCPUs (AMD EPYC, Intel Xeon).", "rev-vdW-DF2 test for spin in VASP (54 atoms): 940 s on 16 vCPUs (AMD EPYC).", "rev-vdW-DF2 test for spin, force constants of a guest, and single point without it in VASP, 5 runs (55 atoms): 1,706 to 2,245 s each on 16 vCPUs (AMD EPYC).", "rev-vdW-DF2 band between two minima in VASP, with the learned potential PET-MAD choosing the steps (55 atoms): 5,336 s on 32 vCPUs (AMD EPYC).", "rev-vdW-DF2 search for a saddle in VASP, with the learned potential PET-MAD choosing the steps, 3 runs (55 atoms): 1,002 to 1,314 s each on 16 vCPUs (AMD EPYC, Intel Xeon).", "rev-vdW-DF2 relaxations from a saddle's two sides in VASP, with the learned potential PET-MAD choosing the steps (55 atoms): 1,362 s on 16 vCPUs (Intel Xeon).", "rev-vdW-DF2 relaxation of a molecule, and its single points in four functionals, in VASP, 2 runs (2 to 3 atoms): 132 to 209 s each on 16 vCPUs (AMD EPYC)."]}